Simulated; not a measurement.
{"formula": "CaCrCoP2", "space_group": "I-4m2", "property": "magnetic ground state among collinear orders", "method": {"name": "r²SCAN", "program": "dft", "known_error": "On metals of V to Ni other than oxides and halides in our tests, it told rightly whether a magnet has a net moment or is an antiferromagnet in 82 of 96, made strong magnets' net moments 14% too large on average, and gave moments to 13 of 22 that have no magnetic order. Its competing phases and elements may have used any of our builds. Put on one zero, their energies agreed within 0.13 meV per atom in nine of ten, but about one magnetic run in fifty ended in another state."}, "notes": ["The moments are spins alone, and a site's is that within a sphere whose radius is about 0.4 of its atom's shortest bond.", "r²SCAN puts the magnetic metals Cr, Fe and Co too low in energy beside many of their compounds, so one that has been made can seem unstable, most of all where that element is among its competing phases.", "Plain r²SCAN's moments in the antiferromagnetic metals that we tested were about right where the measured ones are large, but 1 to 2 μB too high where those are about 2 μB or less. Plain r²SCAN also gives moments, small or large, to many metals that have no magnetic order."], "caution": "Some of these results are doubtful; see the notes after them.", "structure": {"cell": {"a": 3.849, "c": 10.734}, "sites": [["Ca", "2a", 0, 0, 0], ["Cr", "2c", 0, 0.5, 0.25], ["Co", "2d", 0, 0.5, 0.75], ["P", "4e", 0, 0, 0.3614]], "relaxed_in": "r²SCAN", "starting_structure": "a calculated one from the Alexandria database"}, "values": {"magnetic_order": "antiferromagnetic", "kind_of_order_is_decided_in_this_method": true, "net_moment_μB_per_formula_unit": 0.0, "site_moments_μB": {"Cr": [2.24, -2.24], "Co": [0.72, -0.72], "P": [0.07, -0.07]}, "list_of_orders": [{"order": "the ground state's order (spins opposed in all of the Co–Cr pairs at 2.73 Å and none at 5.32 Å)", "energy_meV_per_magnetic_atom": -8.2}, {"order": "spins opposed in all of the Co–Cr pairs at 2.73 Å and half at 5.32 Å", "energy_meV_per_magnetic_atom": -4.0}, {"order": "Co opposed to Cr (spins opposed in all of the Co–Cr pairs at 2.73 Å and all at 5.32 Å)", "energy_meV_per_magnetic_atom": 0}, {"order": "spins opposed in half of the Co–Cr pairs at 2.73 Å and half at 5.32 Å (0.2 μB on Co)", "energy_meV_per_magnetic_atom": 79}]}, "ground_state": {"method": "r²SCAN", "program": "dft", "energy_above_hull_meV_per_atom": 39}, "notes_on_the_results": {"notes": ["By their coarse meshes of k-points, the list's energies can be several meV off.", "Spins are opposed in all of the Co–Cr pairs at 2.72 Å and in none of the Co–Co pairs at 3.85 Å. The spins form alternating (100) layers, 1.9 Å apart.", "This is the lowest state found from 12 collinear starts. The list's distances and energies, per Cr or Co atom, are from rougher runs with fewer k-points, on the structure relaxed from parallel spins. With the two compared states relaxed and with the full k-points, this state lies 9.0 meV per Cr or Co atom below the state that parallel spins led to. Some spins of a parallel start turned over by themselves, so there is no relaxed parallel state to compare with. The list leaves out further states, from +141 up."]}}